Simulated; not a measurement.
{"formula": "LaSbS2Br2", "space_group": "P2_1/c", "property": "the gap and the moments in a hybrid functional", "method": {"name": "a hybrid functional, starting from the crystal as relaxed in r²SCAN+rVV10", "program": "dft", "settings": {"hybrid": "r2SCAN0"}, "run_in": "r²SCAN0", "as_run": ["The DFT code calculated the crystal as relaxed in r²SCAN+rVV10, with no atom moved, in r²SCAN0, which has 25% exact exchange at every range, with the rest of exchange and correlation from r²SCAN."], "in_general": "Bands and any moments are made self-consistent in the hybrid from the ground state's magnetic order, with atoms held and without spin–orbit coupling. The less a crystal screens, the more exact exchange it needs. In our tests against 125 nonmagnetic solids' measured gaps, HSE06 was mostly nearer where PBE0 gave under 5 eV, which averaged 0.5 too wide. PBE0 was nearer above. Beyond 6.5 eV both fell short. The DFT code gives the levels and the moments, and our own scripts find the band edges among them."}, "notes": ["The DFT code calculated the crystal as relaxed in r²SCAN+rVV10, with no atom moved, in r²SCAN0, which has 25% exact exchange at every range, with the rest of exchange and correlation from r²SCAN."], "values": {"band_gap_by_r²SCAN0_in_eV": 3.88}, "structure": {"cell": {"a": 8.796, "b": 9.226, "c": 17.235, "beta": 104.43}, "sites": [["La", "4e", 0.1125, 0.1307, 0.2354], ["La", "4e", 0.3775, 0.6239, 0.256], ["Sb", "4e", 0.2277, 0.6584, 0.9462], ["Sb", "4e", 0.2328, 0.0464, 0.9569], ["S", "4e", 0.0287, 0.6498, 0.4492], ["S", "4e", 0.1613, 0.6699, 0.8017], ["S", "4e", 0.1644, 0.0703, 0.8121], ["S", "4e", 0.4262, 0.6481, 0.4483], ["Br", "4e", 0.0532, 0.617, 0.1261], ["Br", "4e", 0.3375, 0.5668, 0.6573], ["Br", "4e", 0.3419, 0.1801, 0.6647], ["Br", "4e", 0.4223, 0.1208, 0.3685]], "relaxed_in": "r²SCAN+rVV10", "starting_structure": "a measured one from the Crystallography Open Database"}, "notes_on_the_results": {"notes": ["Band gap (r²SCAN0): 3.88 eV, indirect, from a point near k = (0.47, 0.21, 0.14) to a point near k = (0.27, 0, −0.56). At their nearest, the two edges' k-points lie 0.22 Å⁻¹ apart. The least direct gap is 3.93 eV, at a point near k = (0.39, 0, −0.61). r²SCAN+rVV10's own gap is 2.45 eV, and its least direct gap is 2.49 eV. Here k is in the reciprocal axes of the conventional cell."]}, "run_times": {"this_calculation": ["r²SCAN0 single point with band energies (48 atoms, 4 k-points, bands at 9 k-points): 2.4 min on 32 vCPUs (Intel Xeon)."]}}